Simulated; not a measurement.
{"formula": "YScSe3", "space_group": "Pnma", "property": "electric field gradients and quadrupole couplings", "method": {"name": "r²SCAN", "program": "dft", "known_error": "In our tests on 74 crystals, 83 quadrupole couplings of various elements lay typically 10% from the measured ones, and within 25% four times in five, though small ones can be far off."}, "notes": ["The gradients are for atoms at rest. Vzz is the tensor's principal value of largest size. A coupling is the size of eQVzz/h, for the isotope's tabulated quadrupole moment Q (Stone, IAEA, INDC(NDS)-0833, 2021). A site's number counts its element's sites in the structure's order.", "The remaining notes are on the crystal's structure and ground state.", "The gap in r²SCAN is typically 20 to 30% too narrow, by our tests."], "caution": "Some of these results are doubtful; see the notes after them.", "structure": {"cell": {"a": 7.321, "b": 9.966, "c": 6.662}, "sites": [["Y", "4c", 0.1065, 0.25, 0.4559], ["Sc", "4a", 0, 0, 0], ["Se", "4c", 0.4541, 0.25, 0.6476], ["Se", "8d", 0.1824, 0.5712, 0.6731]], "relaxed_in": "r²SCAN", "starting_structure": "a calculated one from the Alexandria database"}, "values": {"sites": {"Y": {"Vzz_1e21_V_per_m2": -6.53, "asymmetry": 0.61}, "Sc": {"Vzz_1e21_V_per_m2": -1.31, "asymmetry": 0.84, "Vzz_axis": "towards a neighbouring Se", "isotope": "45Sc", "quadrupole_coupling_size_MHz": 6.95, "highest_NQR_line_MHz": 1.37}, "Se1": {"Vzz_1e21_V_per_m2": -5.22, "asymmetry": 0.25}, "Se2": {"Vzz_1e21_V_per_m2": -6.14, "asymmetry": 0.35}}}, "ground_state": {"method": "r²SCAN", "program": "dft", "energy_above_hull_meV_per_atom": 22, "magnetic_order": "none"}, "notes_on_the_results": {"notes": ["Where the asymmetry is near 1, Vzz's sign and axis say little."]}, "run_times": {"this_property": ["r²SCAN single point with electric field gradients (20 atoms, 90 k-points): 31 s on 4 vCPUs (AMD EPYC)."]}}